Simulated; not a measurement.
{"material": "amorphous SrTiO₃", "defect": "interstitial F", "method": "These results are calculated by density functional theory, in the hybrid HSE06 unless a key names another functional. The film is modelled by 6 periodic cells, with no surface, which were chosen from 8 for a low energy and a wide gap. First the learned potential PET-MAD-S 1.6 quenched them from the melt at about 60 K/ps, with springs to keep hot anions from pairing. r²SCAN then aged each by keeping whichever of over 100 local disturbances lowered it, and r²SCAN+rVV10 relaxed it to zero stress. Plain r²SCAN then relaxed its atoms once more. Each site is a random hollow of a cell. The film only relaxes about the defect, and isn't melted or annealed with it, so an impurity that was there during growth may be bonded otherwise. The search can move the defect by a bond or more, and to another place at each charge. Our plane-wave PAW DFT code relaxed each charge at fixed volume and spin, first in r²SCAN (500 eV) from distorted starts and from the neighbouring charges' structures, and then in HSE06 (450 eV) from the best of those, at Γ. Spin–orbit coupling and zero-point motion are left out. Charged cells have Kumagai and Oba's correction, and vertical levels that of Gake et al., both in our own code, with the film's dielectric constants from perturbation theory in r²SCAN, at Γ in one to three of its cells.", "known_error": "In our tests, mostly on vacancies, H and main-group guests in oxides and nitrides, a site's thermodynamic level in HSE06 moved by 0.05 eV in VASP at the same structures (root mean square), by 0.2 in a cell four times as large, and by 0.2 with 60% more starts, which moved a mean of six sites by 0.1. Most hardly moved, and a few by 1 eV or more. Those starts moved HSE06's vertical levels by 0.4 eV, and formation energies in both HSE06 and r²SCAN by 0.2, apart from two sites in Si₃N₄. Where we compared them, HSE06's gaps of such cells lay from about 1.5 eV under measured ones (SiO₂ and AlN) to about 1 over (Nb₂O₅), so whether a level near an edge is in a real film's gap isn't settled.", "check_against_measurements": "In HSE06, eleven vertical levels in amorphous oxides were 0.9 eV from measured absorption, photoemission and detrapping energies (root mean square), which misses our bar of 0.6, though an absorption also has the attraction that these leave out. The error in a change was 1.2 eV, against 2.1 for predicting none. HSE06's thermodynamic levels in two silicate glasses failed against redox potentials in melts: under 80% of pairs were in order, and changes were worse than predicting none. A melt compensates each charge and these cells don't, and the errors follow the defect's charge, by about 1 eV for each unit.", "definitions": "A level is the Fermi level at which two relaxed charges are equal in energy, whatever barrier lies between them. A vertical level keeps the atoms of its first charge, and has no attraction between electron and hole. Each method's edges are its own highest filled and lowest empty levels of the same cell with nothing added. They can be tail states, and they and the film's own traps can lie on the miscoordinated atoms that a fast quench leaves. U is the level at which a charge gains an electron less that at which it loses one. It is given only at sites where every carrier is on or beside the defect, so its mean needn't be the difference of the mean levels. A carrier counts as spread if under about half of it lies in a sphere of 15 atoms' volume. So small a cell can't hold a shallow, hydrogen-like state. A state with no unpaired electron is spin-restricted. Each method has its own state of each charge, which is the lowest that it found, except that one with a spread carrier has to be 0.7 eV lower to count, and one with a carrier trapped elsewhere 0.5 eV. Charges that weren't tried can be lower, as the film itself can trap further carriers. A bond is any contact within 0.45 Å of the covalent radii's sum that no third atom bridges at over 80°. Formation energies have the Fermi level at the method's own valence edge, and exchange atoms with F₂ molecules. They leave out what the glass itself gained, where undoing the defect shows a gain. An atom's spin or share is that in its Voronoi cell.", "charges_tried": ["0", "−1"], "site": "4 of 6", "place_angstrom": [3.15, 2.63, 3.59], "the_host_cells_atoms_by_number_of_bonds_in_r2scan": {"O": {"2": 1, "3": 5, "4": 33, "5": 22, "6": 2}, "Sr": {"6": 5, "7": 6, "8": 7, "9": 2, "11": 1}, "Ti": {"5": 8, "6": 13}}, "structure_before_relaxing_made_from_the_r2scan_host": {"lattice_angstrom": [[11.623, 0.086, 0.203], [0.08, 11.155, -0.234], [0.199, -0.234, 11.164]], "positions_angstrom": {"O1": [11.11, 8.14, 3.81], "O2": [3.4, 0.65, 3.55], "O3": [3.21, 3.46, 8.65], "O4": [3.97, 2.57, 1.75], "O5": [3.68, 6.94, 3.27], "O6": [11.49, 10.85, 5.06], "O7": [1.55, 6.43, 5.13], "O8": [6.95, 2.61, 6.33], "O9": [7.47, 6.14, 0.04], "O10": [7.49, 2.05, 10.64], "O11": [10.13, 10.28, 2.56], "O12": [7.24, 10.14, 2.81], "O13": [3.81, 10.5, 0.5], "O14": [6.5, 9.75, 10.36], "O15": [1.1, 6.54, 2.18], "O16": [7.29, 4.49, 8.95], "O17": [10.37, 5.46, 4.07], "O18": [10.84, 2.61, 5.48], "O19": [9.62, 5.87, 9.47], "O20": [6.92, 5.01, 4.86], "O21": [10.44, 7.16, 7.26], "O22": [8.85, 0.82, 4.83], "O23": [1.67, 3.46, 6.58], "O24": [8.97, 4.5, 6.59], "O25": [1.11, 10.82, 2.01], "O26": [4.11, 9.79, 8.97], "O27": [4.5, 1.27, 10.24], "O28": [3.69, 7.41, 7.59], "O29": [6.47, 0.23, 7.85], "O30": [5.44, 8.29, 1.17], "O31": [1.37, 2.44, 2.83], "O32": [5.07, 9.1, 5.41], "O33": [5.28, 3.84, 10.75], "O34": [1.53, -1.08, 10.09], "O35": [9.07, 6.86, 1.97], "O36": [2.56, 4.17, 11.43], "O37": [2.23, 0.94, 8.79], "O38": [6.06, 7.23, 9.67], "O39": [6.73, 4.07, 1.74], "O40": [2.04, 1.56, 0.28], "O41": [11.88, 12.34, 7.32], "O42": [1.95, 9.81, 7.21], "O43": [1.0, 7.49, 8.68], "O44": [10.41, 7.88, -0.2], "O45": [7.34, 1.69, 2.69], "O46": [6.11, 0.27, 5.12], "O47": [1.86, 9.1, 3.93], "O48": [3.98, 2.0, 6.27], "O49": [5.12, 4.59, 7.12], "O50": [0.36, 3.55, 9.21], "O51": [10.92, 9.75, 8.68], "O52": [8.57, 8.22, 9.12], "O53": [8.54, 11.24, 0.61], "O54": [9.89, 2.08, 2.1], "O55": [6.88, 7.75, 4.09], "O56": [3.34, 7.62, 10.31], "O57": [10.95, 5.43, 1.13], "O58": [10.36, 1.29, 10.52], "O59": [9.04, 1.12, 7.44], "O60": [7.16, 6.52, 7.28], "O61": [9.22, 3.81, 11.27], "O62": [7.91, 9.56, 5.97], "O63": [3.8, 4.24, 4.76], "Sr64": [2.61, 4.55, 2.73], "Sr65": [7.93, 8.8, 0.78], "Sr66": [4.36, 5.59, 9.25], "Sr67": [5.87, 0.79, 0.88], "Sr68": [6.24, 6.29, 2.4], "Sr69": [6.28, 8.84, 7.84], "Sr70": [0.44, 8.44, 6.09], "Sr71": [8.75, 7.08, 5.44], "Sr72": [4.78, 6.62, 5.5], "Sr73": [5.73, 2.47, 8.61], "Sr74": [0.3, 2.85, 11.68], "Sr75": [4.07, -0.26, 6.91], "Sr76": [9.58, 3.28, 8.81], "Sr77": [4.07, 9.48, 2.87], "Sr78": [11.09, 10.5, 0.31], "Sr79": [11.42, 5.0, 6.3], "Sr80": [5.34, 2.36, 4.06], "Sr81": [8.9, 3.42, 4.0], "Sr82": [13.21, 1.59, 5.3], "Sr83": [8.6, 10.82, 9.1], "Sr84": [1.09, 6.52, -0.32], "Ti85": [5.09, 8.64, 10.75], "Ti86": [7.66, 6.33, 9.13], "Ti87": [6.98, 4.16, 0.04], "Ti88": [10.41, 7.78, 8.99], "Ti89": [8.44, 0.3, 2.99], "Ti90": [7.17, 4.59, 6.58], "Ti91": [0.86, 10.81, 8.22], "Ti92": [10.32, 1.08, 6.12], "Ti93": [1.6, 2.68, 8.3], "Ti94": [11.67, 9.97, 3.46], "Ti95": [2.65, 8.35, 8.69], "Ti96": [6.72, 9.48, 4.64], "Ti97": [7.35, 0.8, 6.34], "Ti98": [3.55, 3.05, 0.04], "Ti99": [3.61, 3.7, 6.47], "Ti100": [8.92, 1.93, 0.59], "Ti101": [10.75, 6.55, 2.76], "Ti102": [1.93, 7.31, 3.64], "Ti103": [9.43, 5.97, 0.23], "Ti104": [2.33, 1.12, 2.14], "Ti105": [3.28, 11.07, 10.12], "F106": [3.15, 2.63, 3.59]}}, "gap_in_hse06_ev": 4.8, "gap_in_r2scan_ev": 3.43, "levels": [{"charges": "0/−1", "above_valence_edge_in_hse06_ev": 1.06, "below_conduction_edge_in_hse06_ev": 3.73, "above_valence_edge_in_r2scan_ev": 0.37, "notes_on_hse06": ["Here the spin changes on the atoms beside the F, and hardly on the F itself."]}], "vertical_levels": [{"from_charge": "0", "to_charge": "−1", "above_valence_edge_in_hse06_ev": 2.88, "below_conduction_edge_in_hse06_ev": 1.92}], "states_in_hse06": [{"charge": "0", "unpaired_electrons": 1, "carriers": "on or beside the defect", "lowest_of_the_charges_tried_at_fermi_levels": "below 1.06 eV", "formation_energy_in_hse06_ev": -1.56, "formation_energy_in_r2scan_ev": -1.89, "bonds_of_the_added_F": "Ti at 2.02, Ti at 2.17, Sr at 2.35 Å", "atoms_with_most_spin": [{"atom": "O15", "spin": 0.52, "from_the_added_atom_angstrom": 2.6, "bonds": "Ti at 2.14, Ti at 2.18, Ti at 2.26, Sr at 2.55 Å"}, {"atom": "O1", "spin": 0.5, "from_the_added_atom_angstrom": 2.9, "bonds": "Ti at 1.97, Ti at 2.22, Ti at 2.38, Sr at 2.56, Sr at 2.94 Å"}], "other_minima": [{"uncorrected_energy_over_this_in_hse06_ev": -0.13, "unpaired_electrons": 1, "carriers": "some trapped elsewhere in the film"}], "unpaired_electrons_tried_in_either_method": [1], "starts": {"HSE06": 2, "r²SCAN": 20}, "largest_force_ev_per_angstrom": 0.033, "relaxed_positions_of_atoms_that_moved_over_0.15_angstrom": {"O1": [11.05, 7.98, 4.03], "O5": [3.4, 6.96, 3.16], "O7": [1.6, 6.6, 5.3], "O15": [0.5, 8.05, 2.07], "O17": [10.05, 5.5, 4.04], "O31": [1.51, 2.55, 2.79], "O47": [1.83, 9.09, 4.08], "O55": [6.81, 7.69, 4.24], "O57": [10.98, 5.61, 1.13], "Sr64": [2.98, 4.55, 2.63], "Sr68": [6.5, 6.33, 2.42], "Sr77": [3.9, 9.47, 2.83], "Sr79": [11.44, 5.04, 6.14], "Sr84": [1.09, 6.86, -0.11], "Ti94": [11.8, 9.96, 3.35], "Ti98": [3.51, 3.07, -0.1], "Ti101": [10.56, 6.56, 2.75], "Ti102": [1.73, 7.31, 3.71], "Ti104": [2.45, 1.26, 2.09], "F106": [0.91, 5.64, 2.91]}}, {"charge": "−1", "unpaired_electrons": 0, "lowest_of_the_charges_tried_at_fermi_levels": "above 1.06 eV", "formation_energy_in_hse06_ev": -0.5, "formation_energy_in_r2scan_ev": -1.53, "correction_included_in_hse06_ev": 0.05, "bonds_of_the_added_F": "Ti at 2.01, Ti at 2.29, Sr at 2.37 Å", "other_minima": [{"uncorrected_energy_over_this_in_hse06_ev": 0.16, "unpaired_electrons": 0}], "unpaired_electrons_tried_in_either_method": [0], "starts": {"HSE06": 2, "r²SCAN": 14}, "largest_force_ev_per_angstrom": 0.008, "relaxed_positions_of_atoms_that_moved_over_0.15_angstrom": {"O1": [10.71, 8.12, 4.2], "O2": [3.55, 0.74, 3.47], "O3": [3.18, 3.33, 8.8], "O4": [3.96, 2.51, 1.5], "O5": [3.52, 6.94, 3.18], "O7": [1.57, 6.53, 5.25], "O15": [0.62, 7.98, 2.12], "O17": [10.14, 5.54, 4.04], "O25": [1.26, 10.88, 2.21], "O31": [1.55, 2.57, 2.79], "O32": [4.98, 9.17, 5.28], "O35": [8.99, 7.0, 1.98], "O39": [6.45, 4.19, 1.71], "O44": [10.27, 7.86, -0.25], "O45": [7.48, 1.74, 2.62], "O47": [1.82, 9.02, 4.13], "O50": [0.34, 3.39, 9.2], "O54": [10.04, 2.1, 2.04], "O55": [6.85, 7.73, 4.27], "O57": [10.97, 5.69, 1.15], "O58": [10.23, 1.4, 10.48], "O61": [9.17, 3.87, 11.42], "Sr64": [3.09, 4.53, 2.57], "Sr65": [8.01, 8.93, 0.68], "Sr68": [6.51, 6.44, 2.41], "Sr74": [0.35, 3.13, 11.77], "Sr77": [3.82, 9.51, 2.8], "Sr78": [11.32, 11.08, 0.51], "Sr79": [11.46, 4.99, 6.12], "Sr84": [1.06, 7.0, -0.04], "Ti94": [11.75, 9.77, 3.36], "Ti98": [3.47, 3.11, -0.21], "Ti101": [10.6, 6.77, 2.87], "Ti104": [2.47, 1.26, 2.08], "F106": [0.99, 5.6, 2.87]}}]}